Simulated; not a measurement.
{"material": "amorphous In₆₁Si₂₈Sn₁₁ oxide", "nominal_atomic_percent": {"In": 22.63, "O": 62.89, "Si": 10.39, "Sn": 4.08}, "how_its_cells_were_made": "The learned potential PET-MAD-S 1.6 cooled 6 melts of about 98 atoms (starting temperature 3300 to 4000 K) at 72 to 88 K/ps, with its pressure corrected to DFT's, to 45% of their starting temperature, and then to 300 K in a few ps. VASP, in r²SCAN+rVV10 without spin, then relaxed each glass's atoms and volume at 0 K. Springs kept the hot anions from pairing. So fast a quench leaves more disorder than a real glass has, and the composition may really crystallise or unmix.", "cell": "Number 5 of 6. One cell's values scatter about the glass's.", "atoms_in_the_cell": {"In": 22, "O": 61, "Si": 10, "Sn": 4}, "structure": {"method": "A learned potential's quench, last relaxed in r²SCAN+rVV10 by our DFT code.", "cubic_cell_side_angstrom": 10.787, "positions_angstrom": {"In": [[7.67, 8.49, 7.26], [9.58, 6.83, 5.33], [9.72, 5.14, 8.62], [9.27, 10.34, 4.58], [7.45, 1.36, 6.81], [8.87, 3.81, 5.24], [7.55, 3.06, 10.64], [8.47, 5.02, 2.31], [1.92, 3.08, 10.19], [3.71, 3.4, 3.16], [1.12, 1.84, 5.12], [0.22, 9.04, 2.21], [0.79, 4.69, 2.7], [1.34, 8.86, 5.4], [6.32, 9.08, 1.92], [0.32, 8.17, 8.56], [2.33, 0.01, 8.31], [3.66, 6.68, 3.43], [10.02, 1.97, 1.89], [5.75, 10.04, 9.36], [6.54, 4.83, 7.46], [3.32, 8.5, 0.25]], "O": [[10.26, 7.13, 1.61], [4.24, 9.47, 2.19], [0.37, 10.2, 9.0], [9.58, 6.99, 9.75], [3.03, 6.69, 1.39], [1.28, 1.52, 7.36], [2.44, 5.07, 10.11], [4.0, 1.01, 6.96], [9.35, 1.36, 8.05], [8.0, 10.29, 6.22], [5.46, 8.26, 0.03], [3.71, 9.88, 9.5], [5.82, 1.27, 5.09], [3.55, 1.07, 0.64], [1.74, 9.82, 0.84], [7.76, 7.65, 0.93], [4.83, 5.48, 10.53], [0.16, 3.31, 8.97], [9.9, 5.21, 3.97], [3.28, 1.96, 9.09], [4.68, 5.03, 2.3], [10.13, 0.05, 2.7], [1.93, 7.57, 9.78], [2.37, 0.58, 2.8], [8.59, 1.71, 4.64], [10.51, 3.06, 6.31], [2.78, 3.83, 1.28], [5.55, 8.96, 7.42], [0.86, 6.0, 8.1], [5.17, 1.8, 2.52], [2.26, 8.91, 7.26], [5.67, 7.5, 3.46], [3.75, 10.38, 4.75], [7.54, 5.08, 0.52], [6.88, 6.68, 8.51], [0.57, 2.72, 3.39], [1.02, 1.57, 0.58], [7.81, 9.71, 9.05], [9.72, 9.28, 0.3], [10.18, 4.11, 1.31], [3.59, 6.33, 8.1], [8.89, 5.43, 6.7], [7.37, 10.32, 3.19], [9.84, 8.17, 6.96], [2.07, 8.82, 3.35], [5.55, 2.65, 0.02], [10.38, 8.39, 4.24], [8.0, 3.98, 8.86], [7.25, 5.37, 4.01], [2.41, 5.01, 3.86], [7.93, 2.81, 2.23], [5.54, 6.3, 5.89], [5.99, 1.25, 8.45], [7.15, 3.3, 6.2], [3.05, 7.48, 5.24], [7.66, 7.69, 5.22], [8.91, 1.46, 0.1], [6.06, 0.1, 0.6], [3.27, 2.21, 4.81], [0.47, 10.72, 5.34], [4.87, 3.61, 7.72]], "Si": [[3.71, 5.23, 0.87], [10.68, 2.28, 7.73], [2.13, 0.56, 1.18], [3.17, 10.0, 3.26], [5.11, 1.39, 0.89], [2.25, 6.18, 8.96], [4.59, 2.12, 8.15], [9.33, 7.7, 0.41], [6.52, 6.69, 4.61], [4.26, 1.03, 5.37]], "Sn": [[4.13, 7.72, 6.85], [9.38, 10.78, 9.67], [6.48, 6.54, 10.45], [7.0, 1.46, 3.43]]}}, "density": {"method": "The volume that VASP's r²SCAN+rVV10 gave after the learned potential's quench.", "known_error": "It was 4% from the measured density (root mean square) in 45 oxide glasses and dense films.", "g_per_cm3": 5.63}, "thermal_conductivity": {"method": "Calculated by the harmonic theory of Allen and Feldman, in r²SCAN+rVV10 without spin, by our plane-wave PAW DFT code. That relaxed the cell's atoms again at its volume, to 0.003 eV/Å, and found its force constants by perturbation theory, at 500 eV and Γ. They were interpolated to 4×4×4 wavevectors, with the long-ranged forces of the Born charges. A mode's diffusivity sums its couplings to the others by the heat flux, and we gave that sum's delta function a Gaussian's standard deviation of 1.2 meV, which is four spacings of the lower half of the modes. The modes have Bose–Einstein statistics, and the structure is frozen at every temperature. Anharmonicity, the long free paths of sound waves, any electrons' heat and a film's interfaces are left out.", "known_error": "It usually reads low, and it failed its check on films. For about 55 bulk oxide glasses at room temperature, it gave a median 0.8 of the measured value, and 0.65 to 1.1 for eight in ten. About a quarter of those were measured as diffusivities, which we multiplied by our own heat capacities. For 19 oxide and nitride films the median was 0.8 too, but that range was 0.5 to 1.6, and it predicted the changes between one laboratory's films no better than assuming none. In–Zn and In–Ga–Zn oxides read 0.45 to 0.75, and no oxide of Hf or Zr could be checked. Other temperatures are nearly unchecked, and the cold values can be much lower still, as Si₃N₄'s was at 100 K.", "at_300_k_w_per_m_k": 0.661, "along_x_y_and_z_at_300_k_w_per_m_k": [0.665, 0.652, 0.666], "by_temperature_w_per_m_k": {"100 K": 0.386, "150 K": 0.501, "200 K": 0.575, "250 K": 0.626, "300 K": 0.661, "400 K": 0.705, "500 K": 0.73, "600 K": 0.745}}, "dielectric_response": {"method": "Perturbation theory in r²SCAN+rVV10 by our DFT code, on a shifted 2×2×2 mesh, with the ions' part from the harmonic modes at Γ. One soft mode can dominate that part in a cell.", "known_error": "These weren't themselves checked against measurements. In 356 oxide cells both constants were a median 2% above those of a method in VASP, whose static constant erred by about 25% against measured oxides. That one was 1.6 to 1.8 times too high for five of nine films with much La or Zr, and only 0.4 to 0.6 of the four highest measured constants, those of Nb₂O₅, SrTa₂O₆, LaLuO₃ and a bismuth borate.", "electronic_dielectric_constant": 3.74, "static_dielectric_constant": 12.0, "mean_born_charges_e": {"In": 3.27, "O": -1.97, "Si": 3.25, "Sn": 3.89}}, "run_times": ["r²SCAN+rVV10 relaxation, perturbation theory with a field and Allen–Feldman sums in our DFT code (97 atoms): 624 s on 16 vCPUs (AMD EPYC)."]}